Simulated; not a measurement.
{"formula": "C10H10Br2Cl6N2Sn", "space_group": "P2_1/c", "property": "band gap", "method": {"name": "HSE06, without phonons or spin–orbit coupling, but for the values that name the coupling", "program": "dft", "known_error": "In our tests on crystals of molecules or rare-gas atoms, HSE06's gap was 2 to 4.6 eV narrower than our G₀W₀'s and 3.8 narrower than one measured band gap, though 0.3 above one edge of absorption."}, "notes": ["The change that spin–orbit coupling makes to the gap is from HSE06 made self-consistent with it."], "values": {"band_gap_eV": 4.21, "gap_type": "direct", "valence_top_at": "Γ", "conduction_bottom_at": "Γ", "least_direct_gap_eV": 4.21, "band_gap_with_spin_orbit_eV": 4.21, "least_direct_gap_with_spin_orbit_eV": 4.21}, "structure": {"cell": {"a": 8.929, "b": 10.678, "c": 11.102, "beta": 118.15}, "sites": [["N", "4e", 0.2628, 0.1862, 0.4101], ["H", "4e", 0.1414, 0.1538, 0.3501], ["H", "4e", 0.2284, 0.1801, 0.7663], ["H", "4e", 0.2778, 0.7118, 0.382], ["H", "4e", 0.3915, 0.6151, 0.7988], ["H", "4e", 0.468, 0.6034, 0.6005], ["Sn", "2a", 0, 0, 0], ["C", "4e", 0.3199, 0.2195, 0.8628], ["C", "4e", 0.3613, 0.1278, 0.5285], ["C", "4e", 0.4093, 0.7402, 0.4412], ["C", "4e", 0.4714, 0.663, 0.8936], ["C", "4e", 0.4855, 0.1799, 0.9366], ["Br", "4e", 0.2606, -0.0014, 0.5782], ["Cl", "4e", 0.0536, 0.5277, 0.3022], ["Cl", "4e", 0.0926, 0.7152, 0.5731], ["Cl", "4e", 0.2897, 0.0756, 0.1357]], "relaxed_in": "r²SCAN+rVV10", "starting_structure": "a measured one from the Crystallography Open Database"}, "ground_state": {"method": "r²SCAN+rVV10", "program": "dft", "energy_above_hull_meV_per_atom": 195, "band_gap_eV": 3.39, "band_gap_with_spin_orbit_eV": 3.39, "magnetic_order": "none"}, "run_times": {"this_property": ["HSE06 single point with band energies (62 atoms, 6 k-points, bands at 6 k-points): 44 s on 32 vCPUs (Intel Xeon).", "HSE06 single point (62 atoms, 6 k-points): 33 s on 32 vCPUs (Intel Xeon).", "HSE06+SOC single point (62 atoms, 6 k-points): 3.5 min on 32 vCPUs (Intel Xeon).", "Together these used 2.6 vCPU-hours."]}}